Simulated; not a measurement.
{"formula": "CuInS2", "space_group": "P-4m2", "property": "surface energy and band edges", "of": {"face": "(1 1 2)", "termination": "S, with CuIn at 0.11 Å beneath it as cut"}, "method": {"name": "r²SCAN on a slab, with HSE06 for the band edges that are marked so", "program": "dft", "known_error": "In our tests on ten faces, ionisation energies were on average 0.4 eV off in HSE06 and 0.8 in r²SCAN, and up to 1.1 and 1.7 too low (MgO), and seven faces' affinities 0.3 and 0.4 eV off on average, and up to 0.9 and 1.2; the surface energy is untested."}, "notes": ["The cut breaks 4.6 Cu–S (2.31 Å) and 4.6 In–S (2.49 Å) bonds per nm², for the two new faces together.", "The slab is bare and stoichiometric. A learned potential (PET-OMat) chose its cut and starting positions, from which r²SCAN relaxed it, with its middle held. A reconstruction may have been missed.", "The remaining notes are on the crystal's structure and ground state.", "r²SCAN puts Cu's and Ag's filled d levels too high, so such a compound's gap is typically 0.6 to 1.1 eV too narrow, and can close."], "structure": {"cell": {"a": 3.932, "c": 5.489}, "sites": [["Cu", "1a", 0, 0, 0], ["In", "1c", 0.5, 0.5, 0.5], ["S", "2g", 0, 0.5, 0.222]], "relaxed_in": "r²SCAN", "starting_structure": "a calculated one from the Open Quantum Materials Database", "slab": {"atoms": 40, "thickness_A": 19.5, "surface_cell": {"a": 5.56, "b": 7.81, "gamma": 90.0}}}, "values": {"surface_energy_J_per_m2": 0.52, "ionisation_energy_eV": 5.16, "electron_affinity_eV": 4.83, "ionisation_energy_hse06_eV": 5.79, "electron_affinity_hse06_eV": 4.67, "gap_at_face_eV": 0.32, "tensile_surface_stress_averaged_over_directions_N_per_m": 0.1, "outer_atoms_move_out_from_slab_middle_A": {"S": -0.01}}, "measured": ["Measured on CuInS2 (chalcopyrite, I-42d): electron affinity 4.04 eV.", "Measured on CuInS2 (I-42d): ionisation energy 5.05 eV."], "ground_state": {"method": "r²SCAN", "program": "dft", "energy_above_hull_meV_per_atom": 0, "magnetic_order": "none"}, "run_times": {"this_property": ["The learned potential PET-OMat, first guess at the structure, which DFT may not use (4 atoms): 8 s on 4 vCPUs (AMD EPYC).", "The learned potential PET-OMat, screening and relaxations of candidate slabs, 2 runs (at most 128 atoms): 45 s (1 face) and 2.4 min (12 faces) on 16 vCPUs.", "r²SCAN relaxation in a fixed cell, 4 runs (cell with vacuum): from 35 s (32 atoms, 16 k-points, 2 steps) to 4.1 min (40 atoms, 12 k-points, 5 steps) on 16 vCPUs, summing to 7.3 min.", "r²SCAN single point, 5 runs: from 10 s (8 atoms, 252 k-points) to 82 s (24 atoms, 36 k-points, cell with vacuum) on 4 vCPUs (AMD EPYC), summing to 2.7 min.", "r²SCAN single point, 3 runs (cell with vacuum): from 27 s (32 atoms, 36 k-points) to 60 s (40 atoms, 24 k-points) on 16 vCPUs (AMD EPYC), summing to 2.0 min.", "r²SCAN single point with band energies, 2 runs (cell with vacuum): 68 s (32 atoms, 36 k-points, bands at 17 k-points) and 2.0 min (40 atoms, 24 k-points, bands at 22 k-points) on 16 vCPUs (AMD EPYC).", "r²SCAN single point with band energies, 2 runs (4 atoms, bands at 1 k-point): 3 s (245 k-points) and 3 s (216 k-points) on 4 vCPUs (AMD EPYC).", "HSE06 single point with band energies (4 atoms, 245 k-points, bands at 2 k-points): 23 s on 16 vCPUs (AMD EPYC).", "HSE06 single point, 2 runs (9 k-points, cell with vacuum): 3.5 min (24 atoms) and 13 min (28 atoms) on 16 vCPUs (Intel Xeon).", "Together these used 8.9 vCPU-hours.", "These runs were for 2 cuts of its faces together."]}}